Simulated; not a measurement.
{"formula": "Ca2NiWO6", "space_group": "P2_1/c", "property": "orbital make-up of the electronic states", "method": {"name": "r²SCAN+U (U = 2.4 eV on Ni and 3 eV on W), with Löwdin's projections of the states", "program": "our DFT code", "known_error": "In our tests on eleven compounds of Cr to Ni, VASP's U, which acts on other orbitals than our DFT code's, gave the d states 1 to 9 points more of the valence edge, in one made the lowest empty state another band's, and moved the d states' centre up by up to 0.4 eV and the anion's p down by up to 0.6 in the five where those were compared, while another choice of orbitals often changes a share by 10 to 60% of itself."}, "notes": ["Our DFT code projects the states on free atoms' orbitals, made orthogonal by Löwdin's method, and our own script averages over energy, so counts and shares are approximate.", "A shell's centre is the mean energy of the middle 80% of its filled states, over all its element's atoms, and its marks are the means around their 10% and 90% points. Its count includes its share of the bonds, so a formally empty shell has one too.", "What a shell has below the lowest energy that is counted, as in the 2s bands of N, O and F, is left out, so its count can be short.", "Energies are from the valence-band top, and states are counted down to −12 eV. A shell may have gaps between its marks, so its centre is a mean and needn't be a level. Weight in a distant band can pull a mark far out, and the centre too.", "The U lowers the filled states of the shell that it acts on and raises the empty ones, so these figures depend on its size.", "The shares of the highest filled and the lowest empty state are means over any states that are degenerate with them. Those within 0.3 eV can differ, since a flatter band nearby can outweigh that state.", "The rest of the states lies in shells that aren't named, such as most elements' outer s, or in no orbital, as between the atoms. Most metals' empty p shells aren't projected on, so their neighbours' counts and shares take in part of that weight.", "The empty d shell of Ca is projected on for the shares, and not for the counts.", "The d shell of Ca is wide enough to take in part of the neighbours' states, so its weight in the filled states can be too high.", "These states are calculated without spin–orbit coupling, which would split W 5d.", "The remaining notes are on the crystal's structure and ground state.", "In our tests on oxides of divalent Mn or Ni, the gap in r²SCAN with a U was mostly too narrow, by up to 1.8 eV.", "r²SCAN+U can choose the wrong magnetic order, or give one to a crystal that really has none."], "structure": {"cell": {"a": 5.388, "b": 5.553, "c": 9.351, "beta": 124.8}, "sites": [["Ca", "4e", 0.2348, 0.0535, 0.7476], ["Ni", "2a", 0, 0, 0], ["W", "2d", 0.5, 0, 0.5], ["O", "4e", 0.1682, 0.1942, 0.4559], ["O", "4e", 0.2598, 0.7156, 0.4504], ["O", "4e", 0.3498, 0.0279, 0.2591]], "relaxed_in": "r²SCAN+U (U = 2.4 eV on Ni and 3 eV on W)", "starting_structure": "a measured one from the Crystallography Open Database"}, "values": {"filled_shells": {"Ni 3d": {"electrons_per_atom": 8.2, "centre_eV": -2.4, "lower_mark_eV": -5.0, "upper_mark_eV": -0.5}, "W 5d": {"electrons_per_atom": 3.0, "centre_eV": -4.44, "lower_mark_eV": -5.5, "upper_mark_eV": -2.7}, "O 2p": {"electrons_per_atom": 5.1, "centre_eV": -2.46, "lower_mark_eV": -5.0, "upper_mark_eV": -0.6}}, "shares_within_0.3_eV_of_the_valence_band_top_percent": {"O 2p": 72, "Ni 3d": 23, "Ca 3d": 1, "W 5d": 1, "the rest": 3}, "shares_within_0.3_eV_of_the_conduction_band_bottom_percent": {"W 5d": 55, "O 2p": 22, "Ni 3d": 13, "Ca 3d": 4, "the rest": 5}, "shares_of_the_highest_filled_state_percent": {"O 2p": 70, "Ni 3d": 26, "Ca 3d": 1, "W 5d": 1, "the rest": 2}, "shares_of_the_lowest_empty_state_percent": {"W 5d": 52, "O 2p": 20, "Ni 3d": 18, "Ca 3d": 5, "the rest": 5}}, "ground_state": {"method": "r²SCAN+U", "program": "our DFT code", "energy_above_hull_meV_per_atom": 0, "magnetic_order": "antiferromagnetic"}, "run_times": {"this_property": ["Our DFT code, r²SCAN+U single point with density of states, 2 runs (40 atoms, 45 k-points, 490-point k-mesh for the density of states, spin-polarised): 2.8 to 3.1 min each on 16 vCPUs.", "Of these, the runs added for the analysis of the shells used 49 vCPU-minutes.", "Of these, the runs added for the analysis of the band edges used 45 vCPU-minutes."]}}